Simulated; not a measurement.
{"formula": "Ba3BiO6", "space_group": "R-3", "property": "plasma frequency and Fermi velocity", "method": {"name": "r²SCAN", "program": "The DFT code and BoltzTraP2 26.3.1", "known_error": "In our tests on 28 metals, its plasma frequencies missed the measured ones by 13% in the median and were mostly too high, most of all in the magnets Fe and FeSn, at 1.7 and 2.6 times the measured."}, "notes": ["BoltzTraP2 interpolated the bands from 568 irreducible k-points. The sums over the Fermi surface are at 300 K, without spin–orbit coupling. The plasma frequency is Drude's, unscreened. All electrons are taken to have one mean free path λ, which isn't calculated. Correlations that make electrons heavier are left out.", "These are the figures of the magnetic order that is given, and can change much with that order.", "The remaining notes are on the crystal's structure and ground state.", "r²SCAN can give a metal moments that are too large, or that the real one lacks, and can choose the wrong order."], "caution": "The crystal's structure or ground state is in some doubt; see the notes after the results.", "values": {"plasma_frequency_eV": 0.78, "rms_fermi_velocity_1e5_m_per_s": 0.83, "resistivity_times_mean_free_path_1e-16_ohm_m2": 75.2, "lowest_plasma_frequency_eV": 0.69, "highest_plasma_frequency_eV": 0.82, "resistivity_times_mean_free_path_along_best_axis_1e-16_ohm_m2": 69.6, "resistivity_times_mean_free_path_along_worst_axis_1e-16_ohm_m2": 89.5, "spin_polarisation_of_current_percent": -100}, "structure": {"cell": {"a": 6.506, "c": 15.133}, "sites": [["Ba", "3a", 0, 0, 0], ["Ba", "6c", 0, 0, 0.2622], ["Bi", "3b", 0, 0, 0.5], ["O", "18f", 0.0469, 0.2829, 0.5813]], "relaxed_in": "r²SCAN", "starting_structure": "a calculated one from the Alexandria database"}, "ground_state": {"method": "r²SCAN", "program": "dft", "energy_above_hull_meV_per_atom": 82, "magnetic_order": "ferromagnetic", "kind_of_order_is_decided_in_this_method": false}, "notes_on_the_results": {"notes": ["The plasma frequency is 0.82 eV in the ab plane and 0.69 along c, with a root mean square of 0.78.", "The resistivity times λ is 69.6 × 10⁻¹⁶ Ω m² in the ab plane and 89.5 along c, with a harmonic mean of 75.2.", "The mean plasma frequency is 0.01 eV for the majority spin and 0.78 eV for the minority spin, which add in squares. In these sums the two spins have 0.00 and 0.63 states per eV and atom. With one relaxation time, the current's spin polarisation is 100%, in favour of the minority spin.", "The remaining notes are on the crystal's structure and ground state.", "Another structure of this formula, one from Alexandria in space group P2_1/c, lies 12 meV per atom below the crystal.", "The crystal's carriers and moments are those of holes in its anions' p bands. A functional without exact exchange spreads such holes too far, and so can a hybrid on the same symmetric structure. A real crystal would probably trap them, on single anions or in bonds between two, and not be a magnetic metal."]}, "run_times": {"this_property": ["r²SCAN single point with band energies, 5 runs (10 atoms, 8×8×8 k-mesh, spin-polarised): from 19 s (bands at 74 k-points) to 35 s (bands at 320 k-points) on 16 vCPUs (AMD EPYC), summing to 2.4 min.", "BoltzTraP2, band interpolation and Boltzmann transport, 3 runs (10 atoms): from 3 s (10 bands, 74 irreducible k-points) to 6 s (11 bands, 568 irreducible k-points) on 4 vCPUs (AMD EPYC), summing to 13 s.", "Together these used 38 vCPU-minutes."]}}